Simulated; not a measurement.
{"formula": "Y3Sc2Al3O12", "space_group": "Ia-3d", "property": "the gap in a hybrid made for molecules, with unscreened exchange at long range", "method": {"name": "a long-range corrected hybrid, starting from the crystal as relaxed in r²SCAN", "program": "dft", "settings": {"hybrid": "CAM-B3LYP"}, "run_in": "CAM-B3LYP", "as_run": ["The DFT code calculated the crystal as relaxed in r²SCAN, with no atom moved, in CAM-B3LYP, which has 19% exact exchange at short range and 65% at long range, with parameters fitted to molecules."], "in_general": "CAM-B3LYP (Yanai et al., 2004) and LC-ωPBE (Vydrov and Scuseria, 2006) lack a crystal's screening. Spin–orbit coupling and zero-point motion are left out. Allowing for those, in our tests CAM-B3LYP's gaps were 1 to 3 eV too wide in semiconductors and main-group oxides, and LC-ωPBE's 4 to 5, reaching 5 and 7 with partly filled d shells. CAM-B3LYP was within about 1 eV in alkali halides and alkaline-earth fluorides. The DFT code gives the levels and the moments. Our own scripts find the band edges, taking levels between the k-mesh's points from a like hybrid of shorter range."}, "notes": ["The DFT code calculated the crystal as relaxed in r²SCAN, with no atom moved, in CAM-B3LYP, which has 19% exact exchange at short range and 65% at long range, with parameters fitted to molecules."], "values": {"band_gap_by_CAM-B3LYP_in_eV": 9.41}, "structure": {"cell": {"a": 12.333}, "sites": [["Y", "24c", 0.125, 0, 0.25], ["Sc", "16a", 0, 0, 0], ["Al", "24d", 0.375, 0, 0.25], ["O", "96h", 0.0315, 0.0568, 0.6568]], "relaxed_in": "r²SCAN", "starting_structure": "a calculated one from the Materials Project"}, "notes_on_the_results": {"notes": ["Band gap (CAM-B3LYP): 9.41 eV, direct, at Γ. r²SCAN's own gap is 4.96 eV, and direct."]}, "run_times": {"this_calculation": ["CAM-B3LYP single point (80 atoms, 2×2×2 k-mesh): 1.7 min on 32 vCPUs (AMD EPYC).", "The DFT code, double-range-separated hybrid single point with band energies (80 atoms, 2×2×2 k-mesh, bands at 1 k-point): 4.5 min on 32 vCPUs (AMD EPYC).", "Together these used 3.3 vCPU-hours."]}}